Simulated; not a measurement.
{"formula": "Ag2GaBSe4", "space_group": "I-4", "property": "point defect", "of": {"defect": "Ga on Ag's site", "site": ["Ag", "2a", 0, 0, 0]}, "method": {"name": "r²SCAN supercell at one k-point, searched from several starting structures in PBEsol, corrected for its size, and set against HSE06's band edges", "program": "VASP 6.6.1, with our DFT code for the band edges and the permittivity, and pydefect 0.10.1 for the correction", "known_error": "This sort of defect wasn't checked systematically, but donors' levels deeper than 0.1 eV were 0.4 eV from measured ones on average, and anion vacancies' 0.6 eV; formation energies were 0.5 eV off for Schottky and Frenkel pairs, nearly all in halides, and a like calculation of neutral oxygen vacancies was 0.8 eV off."}, "notes": ["The remaining notes are on the crystal's structure and ground state.", "r²SCAN puts Cu's and Ag's filled d levels too high, so such a compound's gap is typically 0.6 to 1.1 eV too narrow, and can close."], "caution": "Some of these results are doubtful; see the notes after them.", "structure": {"cell": {"a": 5.883, "c": 10.154}, "sites": [["Ag", "2a", 0, 0, 0], ["Ag", "2c", 0, 0.5, 0.25], ["Ga", "2b", 0, 0, 0.5], ["B", "2d", 0, 0.5, 0.75], ["Se", "8g", 0.1935, 0.2786, 0.6366]], "relaxed_in": "r²SCAN", "starting_structure": "a calculated one from the Alexandria database"}, "values": {"host_band_gap_eV": 1.93, "stable_charges": [2, 1, 0], "further_charges_may_be_stable": true, "transition_levels": [{"charges": "+2/+1", "above_valence_band_eV": 1.04, "below_conduction_band_eV": 0.89}, {"charges": "+1/0", "above_valence_band_eV": 1.14, "below_conduction_band_eV": 0.8}], "formation_energy_with_fermi_level_at_valence_band_top_eV": {"+2": 0.48, "+1": 1.52, "0": 2.66}, "formation_energy_with_fermi_level_in_mid_gap_eV": 2.41, "growth_for_these_energies": {"favours_the_defect": "most", "chemical_potentials_from_elements_at_0_K_eV": {"Ga": -1.79, "Ag": -0.16}, "in_equilibrium_with": ["the phases into which the crystal would decompose, in its place", "solid BSe from our own calculations", "solid BSe₂ from the Materials Project", "solid Ag₉GaSe₆ from the Materials Project", "solid AgGaSe₂ from the Materials Project"]}, "unpaired_electrons": {"+2": 0, "+1": 1, "0": 0}, "capture_of_a_carrier": {"charge_before": 1, "captures": "hole", "zero_phonon_line_eV": 1.04, "relaxation_energy_eV": 0.42, "mean_phonon_energy_meV": 26, "huang_rhys_factor": 16.5, "classical_barrier_to_nonradiative_capture_eV": 0.23, "emission_peak_if_radiative_eV": 0.62, "emission_width_at_300_K_eV": 0.36}}, "ground_state": {"method": "r²SCAN", "program": "our DFT code", "energy_above_hull_meV_per_atom": 29, "magnetic_order": "none"}, "notes_on_the_results": {"notes": ["Charges from +2 to 0 were calculated, in a supercell of 48 atoms whose images lie 10.6 Å apart. There, at one mean-value k-point, away from Γ, VASP relaxed 13 defect structures with PBEsol, and then, with r²SCAN, the best at each charge that the defect held. A relaxation stops, often at its first step in the second functional, once it is predicted to gain under 4 meV more in the first or 8 meV in the second, and that gain is counted. One that runs out of steps may have up to 50 meV left. The size correction (after Kumagai and Oba) uses a static permittivity of 10.1 to 11.0 by axis. Of two sites it is on the one that is lowest at a charge of +2, by 0.25 eV in PBEsol. Its other charges were started only there, and on another site its levels may differ.", "Aligned by the mean electrostatic potential, HSE06's valence-band top lies 0.39 eV below r²SCAN's, and its conduction-band bottom 0.23 eV above r²SCAN's, whose gap is 1.31 eV with the supercell's settings. Unless it is said below, a deep level stays put while those edges move, so its depth changes by that edge's shift.", "At a charge of +2, it has 4 Se at 2.48 Å, where Ag had 4 Se at 2.62 Å. At a charge of +1, with one unpaired electron and 34% of the atoms' spin on one Ga, it has 4 Se at 2.62 to 2.65 Å, where Ag had 4 Se at 2.62 Å. At a charge of 0, it has 4 Se at 2.64 to 3.19 Å, 1 Ag at 2.67 Å, 1 Ga at 3.03 Å and 1 B at 3.10 Å, where Ag had 4 Se at 2.62 Å (of which 1 Se is now 3.90 Å away), and lies 1.5 Å off the site.", "These energies put the crystal 29 meV per atom above its competing phases of other formulas, which is within the functional's error, so it is taken as level with them, which narrows the chemical potentials' range or fixes them.", "At a charge of +1 the defect can capture a hole from the valence-band top, which frees 1.04 eV. The atoms then move, by 3.8 amu^½ Å in mass-weighted distance, and give 0.42 eV to phonons, so the emission peaks at 0.62 eV. Of that relaxation, 0.05 eV is the correction for the cell's size, mostly for the ions' polarisation beyond it. The motion and its forces are only those within the cell. By the forces that set off that motion, the phonons' mean energy is 26 meV, and so the Huang–Rhys factor is 17. That makes the band 0.24 eV wide at half its height in the cold, and 0.36 eV at 300 K. The two states' parabolas cross 0.23 eV up, which is the classical barrier to capture without light. Any error in HSE06's gap passes into these energies. Stiff modes rule the phonons' mean energy, so the Huang–Rhys factor is a lower bound. In our tests in GaN, this method's emission peaks were 0.15 to 0.9 eV too low.", "No run was made at a negative charge, since the search stops where PBEsol shows no level of the defect's own for more electrons, so such a state isn't ruled out.", "The charge +1 is stable by only 0.05 eV, which is within this method's error, so it may not be stable at all. Only the nearest neighbours are listed, so longer bonds may be left out."]}, "run_times": {"this_property": ["Our DFT code, r²SCAN single point (8 atoms, 4×4×4 k-mesh): 5 s on 4 vCPUs (AMD EPYC 9R45).", "Our DFT code, HSE06 single point with band energies (8 atoms, 5×5×5 k-mesh, bands at 1 k-point): 82 s on 16 vCPUs (AMD EPYC).", "Our DFT code, r²SCAN single point with band energies (8 atoms, 5×5×5 k-mesh, bands at 4 k-points): 12 s on 4 vCPUs (AMD EPYC).", "Our DFT code, r²SCAN DFPT Γ-point phonons, permittivity and Born charges with their ground state (8 atoms, 128 k-points, 432-point k-mesh for the density and further k-points of its own for the field's response): 77 s on 16 vCPUs (AMD EPYC).", "pydefect, finite-size charge corrections, 12 runs: 2 to 4 s each on 4 vCPUs (AMD EPYC), summing to 35 s.", "Its runs, timed or not, include those on the perfect crystal, and any on an element, but not those behind its hull of competing phases."]}}